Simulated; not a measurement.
{"formula": "Zr4ON", "space_group": "I4_1md", "property": "relaxed structure and formation energy", "method": {"name": "r²SCAN", "program": "dft", "known_error": "On compounds other than oxides and halides in our tests, it missed measured formation enthalpies by 0.06 eV per atom and volumes by 1.6% on average. Its competing phases and elements may have used any of our builds. Put on one zero, their energies agreed within 0.13 meV per atom in nine of ten, but about one magnetic run in fifty ended in another state."}, "notes": ["A learned potential took the relaxation's first steps, and DFT finished it. No distortion of lower symmetry was looked for, except any that an order of spins or orbitals brings, so the crystal may be unstable against one.", "The hull is built from a list of measured and predicted phases of these elements, in the same method. Most of those were relaxed by a learned potential and then loosely by DFT, which in a few left the potential's cell as it was.", "In our tests the cohesive energies of 22 transition metals missed by 0.4 eV per atom on average, and a compound carries its elements' errors in proportion.", "The states at the Fermi level are averaged over about 0.1 eV.", "A label such as Zr1 counts that element's sites, in the structure's order.", "The formation energy is relative to ω-Zr (lower in r²SCAN than its usual form), O₂ molecules and N₂ molecules.", "Our list of phases has no other structure of this formula, so none was compared."], "structure": {"cell": {"a": 7.646, "c": 6.593}, "sites": [["Zr", "8b", 0, 0.2067, 0], ["Zr", "8b", 0, 0.2073, 0.4922], ["O", "4a", 0, 0, 0.7466], ["N", "4a", 0, 0, 0.245]], "relaxed_in": "r²SCAN", "before_relaxation": {"source": "a calculated one from the Alexandria database", "space_group": "I4_1md", "cell": {"a": 7.692, "c": 6.621}, "sites": [["Zr", "8b", 0, 0.2069, 0], ["Zr", "8b", 0, 0.2077, 0.4923], ["O", "4a", 0, 0, 0.7469], ["N", "4a", 0, 0, 0.245]]}}, "values": {"formation_energy_eV_per_atom": -1.662, "energy_above_hull_meV_per_atom": 20, "cohesive_energy_eV_per_atom": 6.73, "band_gap_eV": 0.0, "states_at_fermi_level_per_eV_per_atom": 0.4, "unenhanced_sommerfeld_coefficient_mJ_per_K2_per_mol_of_atoms": 0.95, "density_g_per_cm3": 6.81, "volume_Å3_per_atom": 16.06, "magnetic_order": "none", "dimensions_of_bonding": 3, "is_polar": true, "nearest_neighbours_Å": {"Zr–N": 2.24, "Zr–O": 2.24}, "neighbours": {"Zr1": "2 O at 2.24 and 2.30 Å, 1 N at 2.26 Å and 11 Zr at 3.16 to 3.35 Å", "Zr2": "2 N at 2.24 and 2.27 Å, 1 O at 2.31 Å and 11 Zr at 3.17 to 3.35 Å", "O": "6 Zr (2 at 2.24, 2 at 2.30 and 2 at 2.31 Å) [OZr₆ octahedron, angles 87 to 93°]", "N": "6 Zr (2 at 2.24, 2 at 2.26 and 2 at 2.27 Å) [NZr₆ octahedron]"}, "lowest_mixture_of_other_formulas": [{"formula": "Zr2N", "space_group": "P4_2/mnm", "share_of_atoms": 0.5, "formation_energy_eV_per_atom": -1.38, "structure_is_from": "the Materials Project"}, {"formula": "Zr2O", "space_group": "P-31m", "share_of_atoms": 0.5, "formation_energy_eV_per_atom": -1.985, "structure_is_from": "OQMD"}], "energy_above_that_mixture_meV_per_atom": 20}, "notes_on_the_results": {"notes": ["Through its 2 O and 1 N, Zr1 shares an edge with 1 Zr, and corners with 13 Zr (Zr–N/O–Zr 90 to 180°). Through its 1 O and 2 N, Zr2 shares an edge with 1 Zr, and corners with 13 Zr (Zr–N/O–Zr 90 to 180°).", "The relaxed crystal is itself among the listed phases, one from Alexandria.", "No lower state came from starting with parallel spins."]}, "run_times": {"relaxation_and_ground_state": ["The learned potential PET-MAD, first guess at the structure, which DFT may not use (12 atoms): 10 s on 4 vCPUs (AMD EPYC).", "r²SCAN single point, 5 runs (12 atoms): from 9 s (45 k-points, spin-polarised) to 23 s (8×8×8 k-mesh) on 4 vCPUs (AMD EPYC), summing to 84 s.", "r²SCAN relaxation, 2 runs (12 atoms): 12 s (192 k-points, 5 steps) and 12 s (8×8×8 k-mesh, 3 steps) on 16 vCPUs.", "r²SCAN single point with band energies (12 atoms, 256 k-points, bands at 117 k-points): 13 s on 16 vCPUs (AMD EPYC).", "Together these used 16 vCPU-minutes."]}}